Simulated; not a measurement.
{"fragment": "CH2CH2I", "formula": "C2H4I", "covered_by": "(MeCp)*, 3 in the cell, or 1.9 a nm²", "abbreviations": {"MeCp": "methylcyclopentadienyl, C6H7"}, "face": "Rh(111)", "about": "Part of a network of reactions for the thermal atomic layer deposition of Rh on itself. The slab was cut from the crystal at rev-vdW-DF2's lattice (a = 3.811 Å), and is 6.6 Å thick, with its lowest 50% of atoms held. In rev-vdW-DF2's tests of this slab with Cl, CO and an adatom, a finer k-mesh than the energies' moved an energy of adsorption by up to 0.01 eV (0.6%), a wider cell (where the site was the same) by 0.04 eV (2.1%), and more held layers by 0.06 eV (3.0%), where the percentages are of those energies' mean size. The clean slab has no moment in rev-vdW-DF2, but r²SCAN+rVV10 has a magnetic state that is 3 meV an atom lower, which isn't used.", "method": "Plane-wave PAW DFT in our DFT code. rev-vdW-DF2 made the structures and vibrations, from starts that learned potentials proposed, and r²SCAN+rVV10, optB88-vdW and RPBE are single points on those structures. optB88-vdW is close kin to rev-vdW-DF2, so their agreement shows little. RPBE has no dispersion, so it binds large fragments too weakly, to the slab and to each other. A star marks what is adsorbed. Energies are electronic, with no zero-point energy unless they say so. PET-MAD ran with D3 dispersion. The slab is Rh100, with its lowest 50 atoms held, in a cell of 1.57 nm² by 25 Å, with a dipole correction. Its k-mesh is 2×2 shifted for structures and 3×3 for energies, which are extrapolated from a Gaussian smearing of 0.2 eV. Each energy had a search for lower electronic states. rev-vdW-DF2's also tested for a magnet, and the other methods have spin only where it found one. In a bond or a structure the slab's atoms are marked (s) and the layer's (l), and z is from the slab's highest atom under the layer alone. Atoms count as bonded within 1.22 times the sum of their covalent radii plus 0.1 Å, and hollows of different stacking aren't told apart. The layer's copies are spectators, and whatever the equation names is added to them. Every structure has that same count, which stay whole on the slab but are arranged anew, and its energy is taken against the layer alone, as its own search arranged it, which needn't be the lowest way. What is added can squeeze the spectators into the rest of a small cell, which can cost more than on a wide face at this coverage. Only a metal atom that is added, bare or in a complex, may bond to spectators, and not if one of its ligands is their like. Any other bond to one counts as another species, and so as another step. Whether such a layer would form, or last at a process's temperature, isn't tested here.", "the_layer_alone_in_rev-vdW-DF2": {"copies_by_their_bonds": {"C to 1 Rh (×5)": 3}}, "known_errors": ["Against 9 binding energies of H, O and small molecules on Ru, Rh and Ir, derived from measurements, the mean absolute error was 0.33 eV (29% of the mean size) in rev-vdW-DF2, 0.49 (43%) in r²SCAN+rVV10, 0.33 (29%) in optB88-vdW and 0.29 (25%) in RPBE. In rev-vdW-DF2, all of them were too strong. RPBE's error is mostly that of NH₃ and two alkanes, which it binds too weakly or not at all. In rev-vdW-DF2, 7 differences between them of over 0.2 eV (0.61 on average) were 25% off, and 100% had the right sign. So rev-vdW-DF2 missed our pass mark (0.2 eV and 25%, with differences under 50% off and 85% right in sign). Trends between faces are barely tested. No measured case had a halogen, a precursor or a large ligand, or was on Mo or a compound.", "That check is of clean faces. Among spectators only two values were checked, water's binding among O on Ru and CO's barrier to burning among O on Rh (with 0.44 of a layer, against the measured 0.5), and the mean absolute error was 0.18 eV (20% of the mean size) in rev-vdW-DF2, 0.33 (37%) in r²SCAN+rVV10, 0.18 (21%) in optB88-vdW and 0.27 (30%) in RPBE. These are too few for a pass.", "A lower arrangement may exist. A fragment that is no step's reactant has seldom had such a start.", "Of 161 random states and tops on covered faces, a search twice as long from another seed found one lower by over 0.1 eV for 29 (18%), by 1.12 eV at most, and only a higher one for 25. It found one for 1 of the 2 that had none.", "In 14 random cases with no spin in the narrower cells, VASP's r²SCAN+rVV10 gave the saddles' heights over their two ends within 0.008 eV of this program's on average (1.0% of their mean size), and 0.04 eV at worst."], "search": "The learned potential PET-MAD relaxed 73 starts, and then 32 changes to the lowest. Some were set aside, as it broke up (30 starts); it bonded to a spectator (1 start). Another learned potential relaxed the lowest again. DFT relaxed 4 of the proposed structures.", "outcome": "No minimum was found in which it and the layer both stay whole, with no bond between them that would count as another species. In rev-vdW-DF2 the lowest of the starts that broke gave C2H4* + I*.", "run_times": ["a search for a fragment's layers with the learned potential PET-MAD (191 atoms): 3,828 s on 16 vCPUs (AMD EPYC).", "anneals by molecular dynamics, and relaxations with a learned potential, and not DFT (139 atoms): 109 s on one shared H100.", "relaxations with a learned potential, and not DFT, 2 runs (139 to 146 atoms): 2 s each on one shared H100.", "rev-vdW-DF2 relaxation of a slab in our DFT code, 8 runs (139 to 146 atoms): 261 to 2,016 s each on 16 vCPUs (AMD EPYC, Intel Xeon).", "a run of our DFT code that needed more memory (139 atoms): 1,418 s on 16 vCPUs (AMD EPYC).", "rev-vdW-DF2 single point on a slab in our DFT code, with a search for lower electronic states (139 atoms): 635 s on 32 vCPUs (AMD EPYC).", "a search for a fragment's poses with the learned potential PET-MAD (107 atoms): 522 s on 16 vCPUs (Intel Xeon).", "a search for a fragment's poses among spectators with the learned potential PET-MAD (146 atoms): 584 s on 16 vCPUs (Intel Xeon).", "rev-vdW-DF2 single point on a slab in our DFT code, with a search for lower electronic states, 2 runs (139 atoms): 92 to 1,276 s each on 16 vCPUs (AMD EPYC, Intel Xeon).", "r²SCAN+rVV10 single point on a slab in our DFT code, with a search for lower electronic states (139 atoms): 1,041 s on 16 vCPUs (Intel Xeon).", "optB88-vdW single point on a slab in our DFT code, with a search for lower electronic states (139 atoms): 456 s on 16 vCPUs (Intel Xeon).", "RPBE single point on a slab in our DFT code, with a search for lower electronic states (139 atoms): 117 s on 16 vCPUs (AMD EPYC)."]}